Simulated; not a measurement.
{"formula": "Mn3Ni", "space_group": "P6_3/mmc", "property": "magnetic ground state among collinear orders", "method": {"name": "r²SCAN", "program": "dft", "known_error": "On metals of V to Ni other than oxides and halides in our tests, it told rightly whether a magnet has a net moment or is an antiferromagnet in 82 of 96, made strong magnets' net moments 14% too large on average, and gave moments to 13 of 22 that have no magnetic order. Its competing phases and elements may have used one too. Put on one zero, their energies agreed within 0.13 meV per atom in nine of ten, but about one magnetic run in fifty ended in another state."}, "notes": ["The moments are spins alone, and a site's is that within a sphere whose radius is about 0.4 of its atom's shortest bond.", "Moments that are too large can reverse the polarisation's sign, as they do in iron.", "In our tests r²SCAN made most magnetic metals' net moments too large, a few by over half. A weak moment can be several times too large, and even a large one may not be real.", "r²SCAN's large moments on Mn made several metals' volumes over 5% too large in our tests."], "caution": "Some of these results are doubtful; see the notes after them.", "values": {"magnetic_order": "ferrimagnetic", "kind_of_order_is_decided_in_this_method": true, "net_moment_μB_per_formula_unit": 3.55, "magnetisation_T": 0.8, "site_moments_μB": {"Mn": [3.5, -3.7], "Ni": 0.32}, "spin_polarisation_at_fermi_level_percent": -39, "list_of_orders": [{"order": "the ground state's order (spins opposed in 2/3 of the Mn–Mn pairs at 2.63 Å, 2/3 at 2.70 Å and none at 3.77 Å)", "energy_meV_per_magnetic_atom": -163}, {"order": "spins opposed in 2/3 of the Mn–Mn pairs at 2.63 Å, all at 2.70 Å and 1/3 at 3.77 Å", "energy_meV_per_magnetic_atom": -125}, {"order": "spins opposed in 2/3 of the Mn–Mn pairs at 2.63 Å, 2/3 at 2.70 Å and 1/3 at 3.77 Å", "energy_meV_per_magnetic_atom": -109}, {"order": "spins opposed in none of the Mn–Mn pairs at 2.63 Å, 2/3 at 2.70 Å and 2/3 at 3.77 Å", "energy_meV_per_magnetic_atom": -106}, {"order": "parallel spins", "energy_meV_per_magnetic_atom": 0}]}, "structure": {"cell": {"a": 5.273, "c": 4.309}, "sites": [["Mn", "6h", 0.8291, 0.6582, 0.25], ["Ni", "2c", "1/3", "2/3", 0.25]], "relaxed_in": "r²SCAN", "starting_structure": "a calculated one from the Open Quantum Materials Database"}, "ground_state": {"method": "r²SCAN", "program": "dft", "energy_above_hull_meV_per_atom": 22}, "notes_on_the_results": {"notes": ["By their coarse meshes of k-points, the list's energies can be several meV off.", "The polarisation is averaged over about 0.1 eV, and is negative since it favours the minority spin.", "Another structure of this formula, one built by analogy with a form of Mn₃Fe, in space group P4/mmm, lies 15 meV per atom below the crystal.", "Spins are opposed in 2/3 of the Mn–Mn pairs at 2.57 Å and in 2/3 at 2.66 Å.", "This is the lowest state found from 19 collinear starts. The list's distances and energies, per Mn, are from rougher runs with fewer k-points, on the structure relaxed from parallel spins. With the two compared states relaxed and with the full k-points, this state lies 199 meV per Mn below parallel spins. The list leaves out further states, from −49 up.", "By our own fit to the orders' energies, the couplings compete. So a non-collinear order, which this search leaves out, is likely to be lower.", "In its magnetic order, a distortion strains the crystal by up to 0.7% and shifts atoms by up to 0.07 Å, which is averaged out in the structure that is given."]}}